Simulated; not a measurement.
{"formula": "YCu2Al9", "space_group": "I4_1/amd", "property": "optical response and colour of a metal", "method": {"name": "r²SCAN", "program": "dft", "known_error": "In our tests on 21 metals, its reflectance near 633 nm missed the measured one by 4 percentage points in the median, but by 19 to 28 in copper, TiN and AuAl₂, and in an earlier test by 38 in VN."}, "notes": ["The spectrum is that of independent particles, without local fields or spin–orbit coupling. The free electrons' damping isn't calculated, but taken as 0.1 eV. The transitions between bands are smeared by 0.1 eV, and their lifetimes, which would smooth peaks and dips, are left out.", "A reflectance is a flat surface's at normal incidence, and the colour is that of its mirror reflection in daylight. They and ε are means over polarisations. The film is free-standing and has that mean ε, and the sunlight is AM1.5G. The sphere is far smaller than the wavelength, and a value for a range is a mean over photon energy.", "The lowest plasmon is taken as the first energy at which ε₁ rises through zero with an ε₂ under 2, or under 5 if that zero is sharp. The strongest peak of energy loss can lie far higher. Over 8 eV ε₁ often grazes zero, so the plasmon can be many eV wide, and another zero could have counted. Its energy hasn't been tested against measurement."], "values": {"unscreened_plasma_energy_of_free_electrons_eV": 4.54, "least_unscreened_plasma_energy_over_polarisations_eV": 3.99, "polarisation_of_plasmon_and_onset": "along c", "lowest_plasmon_eV": 15.48, "interband_onset_eV": null, "reflectance_percent": {"450 nm": 74, "550 nm": 77, "633 nm": 78, "650 nm": 78}, "permittivity_at_633_nm": {"ε1": -27, "ε2": 29}, "interband_ε2": {"0.5 eV": 204, "0.75 eV": 126, "1 eV": 88, "1.25 eV": 65, "1.5 eV": 49, "2 eV": 28, "3 eV": 15, "5 eV": 4.9}, "plasmonic_quality_−ε1/ε2_at_633_nm": 0.94, "colour_CIELAB": {"L*": 90, "a*": 0, "b*": 2, "C*": 2}, "sunlight_absorbed_by_an_opaque_piece_percent": 21, "daylight_through_a_10_nm_film_percent": 13, "width_of_hyperbolic_range_eV": 0.0, "absorption_of_a_small_sphere_in_water_um2_per_um3": {"400 to 700 nm": 8.3, "700 to 1350 nm": 1.8}, "mean_interband_ε2_from_800_to_2500_nm": 97}, "structure": {"origin_choice": 2, "cell": {"a": 10.61, "c": 6.982}, "sites": [["Y", "4a", 0, 0.75, 0.125], ["Cu", "8d", 0, 0, 0.5], ["Al", "4b", 0, 0.25, 0.375], ["Al", "32i", 0.1223, 0.0503, 0.1829]], "relaxed_in": "r²SCAN", "starting_structure": "a calculated one from the Alexandria database"}, "ground_state": {"method": "r²SCAN", "program": "dft", "energy_above_hull_meV_per_atom": 87, "magnetic_order": "none"}, "notes_on_the_results": {"notes": ["The free electrons' plasma energy is 4.54 eV (4.0 across c and 5.5 along c). The plasmon is given for light polarised along c, where the crystal conducts best. With the transitions between bands, the lowest plasmon lies at 15.48 eV, where that polarisation's ε₁ rises through zero and ε₂, with the free electrons' part, is 0.23.", "For light polarised along c, the ε₂ of the transitions between bands is already over 1 at 0.3 eV, the lowest energy that is looked at, so no onset is given. A clear window, in which it stays under 1 just above the plasmon, is looked for only where the plasmon lies under 5 eV.", "At 633 nm, depending on the polarisation, it reflects 77% across c and 81% along c, a contrast of 4 points.", "The absorption of a small sphere of it in water has no strong, clear peak between 0.5 and 5 eV, but rises to 68 μm² per μm³ by 5 eV. The sphere's plasmon needs ε₁ near −3.5 and a small ε₂."]}, "run_times": {"this_property": ["r²SCAN single point with independent-particle optics (24 atoms, 160 k-points, 80-point k-mesh for the optics, 205 bands, k·p interpolation between the k-points): 57 s on 16 vCPUs (Intel Xeon)."]}}